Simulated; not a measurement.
{"formula": "ThAg2", "space_group": "P6/mmm", "property": "Bader charges", "method": {"name": "r²SCAN, with Bader's analysis of the density", "program": "our DFT code", "known_error": "In our tests on over 100 crystals, our DFT code's and VASP's mean charges of an element differed by 0.01 e in the median, and by about 0.3 e at most, in perchlorates, where our DFT code's match a calculation with all the electrons."}, "notes": ["A Bader charge is not an oxidation state: in a salt it's usually smaller, and in an alloy it also counts how the atoms share the space.", "Our own script averages the atoms' charges, and gives any maximum of the density on a bond between two like atoms of a non-metal or metalloid to those atoms.", "Electrons between the atoms, as in an electride, count as an atom's unless the density has a maximum there.", "The values leave out spin–orbit coupling."], "structure": {"cell": {"a": 4.867, "c": 3.348}, "sites": [["Th", "1a", 0, 0, 0], ["Ag", "2d", "1/3", "2/3", 0.5]], "relaxed_in": "r²SCAN", "starting_structure": "a measured one from the Crystallography Open Database"}, "values": {"mean_charges_e": {"Th": 1.42, "Ag": -0.71}, "mean_basin_volumes_Å3": {"Th": 24.2, "Ag": 22.2}}, "ground_state": {"method": "r²SCAN", "program": "our DFT code", "energy_above_hull_meV_per_atom": 0, "magnetic_order": "none"}, "run_times": {"this_property": ["Our DFT code, r²SCAN single point with Bader charges (3 atoms, 3,920 k-points): 13 s on 4 vCPUs (AMD EPYC)."]}}